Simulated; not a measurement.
{"formula": "Ti5Mn7", "space_group": "P-3m1", "property": "Bader charges", "method": {"name": "r²SCAN, with Bader's analysis of the density", "program": "our DFT code", "known_error": "In our tests on over 100 crystals, our DFT code's and VASP's mean charges of an element differed by 0.01 e in the median, and by about 0.3 e at most, in perchlorates, where our DFT code's match a calculation with all the electrons."}, "notes": ["Sites are numbered by element in the order of the structure's list, and are given only where an element's atoms differ by 0.05 e or more.", "A Bader charge is not an oxidation state: in a salt it's usually smaller, and in an alloy it also counts how the atoms share the space.", "Our own script averages the atoms' charges, and gives any maximum of the density on a bond between two like atoms of a non-metal or metalloid to those atoms.", "Electrons between the atoms, as in an electride, count as an atom's unless the density has a maximum there.", "The remaining notes are on the crystal's structure and ground state.", "r²SCAN can give a metal moments that are too large, or that the real one lacks, and can choose the wrong order."], "values": {"mean_charges_e": {"Ti": 1.06, "Mn": -0.76}, "charges_of_unlike_sites_e": {"Ti1": 0.72, "Ti2": 1.09, "Ti3": 1.2, "Mn1": -0.61, "Mn2": -0.78}, "mean_basin_volumes_Å3": {"Ti": 11.8, "Mn": 16.1}}, "structure": {"cell": {"a": 5.081, "c": 7.693}, "sites": [["Ti", "1a", 0, 0, 0], ["Ti", "2d", "1/3", "2/3", 0.0647], ["Ti", "2d", "1/3", "2/3", 0.4388], ["Mn", "1b", 0, 0, 0.5], ["Mn", "6i", 0.1721, 0.8279, 0.7408]], "relaxed_in": "r²SCAN", "starting_structure": "a calculated one from the Materials Project"}, "ground_state": {"method": "r²SCAN", "program": "our DFT code", "energy_above_hull_meV_per_atom": 33, "magnetic_order": "ferrimagnetic"}, "run_times": {"this_property": ["Our DFT code, r²SCAN single point with Bader charges (12 atoms, 700 k-points, spin-polarised): 44 s on 16 vCPUs (AMD EPYC)."]}}